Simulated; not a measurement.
{"material": "amorphous Al₀.₅Si₀.₅O₀.₇N₀.₇ on Si", "family": "amorphous insulators on silicon, germanium and other cubic channels", "design": {"channel": "Si", "host": "Al", "guest": "Si", "share": 0.5, "nitrogen": 0.5}, "what": "one periodic stack of amorphous Al₀.₅Si₀.₅O₀.₇N₀.₇ and Si(001), with two interfaces", "formula": "Al30N48O49Si118", "method": "A stack is periodic, with two abrupt interfaces on Si(001), and has no native oxide, interlayer, hydrogen or fixed charge. The insulator has just enough extra anions to take the electrons of the faces' cut bonds. The insulator was melted and quenched between the faces by the learned potential PET-MAD, with every mass set to 25 u, under restraints that keep the channel whole, its back bonds free of anions, the anions apart and the film unpolarised. Then r²SCAN relaxed it for up to about eight steps at one k-point, with the channel's inner planes held, and lined up the two sides by the potentials at their atoms. The insulator's edges are medians over 6 cells of the glass alone, which PET-MAD quenched and r²SCAN relaxed. They are from PBE0 with 1/ε∞ of exact exchange, in one snapshot of PET-MAD's zero-point and 300 K vibrations. The channel's edges are HSE06's at r²SCAN's lattice, with the valence edge raised as spin–orbit coupling raises r²SCAN's. The code is our DFT code, but for the channel's lattice and spin–orbit shift and the glass's ε∞, which are VASP's.", "check_against_measurements": {"summary": "This method failed its check, against internal photoemission from one group on 12 channels and photoemission from seven groups on silicon. Between channels, a change in the insulator's conduction edge over the channel's valence edge was 0.68 eV off (root mean square), where 0.5 was allowed and predicting no change gives 0.70. A change of insulator was 0.69 eV off for electrons, against 0.64, and 0.87 for holes, against 0.92. Without silica, both were about twice as far off as predicting no change. Against internal photoemission, the conduction edges of insulators other than silica lay 0.5 eV too low on silicon, on average, and 0.5 eV too high on germanium. Barriers for holes were 0.7 eV too high on average, and Al₂O₃'s and HfO₂'s on silicon 0.9 to 2.3 eV too high. Nine of the alloy channels weren't compared, SiGe among them. The channel's gap, which the barrier for electrons subtracts, is unchecked, as are the density, the permittivity and the bonds.", "properties": {}}, "caveats": ["The potential feels no long-range field, and it sets where the ions near the interface end up, and so the interface's dipole. Melting eight pairs again in r²SCAN moved their mean barriers by up to 0.7 eV, and the standard errors leave that out.", "A stack has a gap if r²SCAN gives it over 0.3 eV at its one k-point. The others are averaged in, and the mean is unsound if they are the majority.", "By our own rule, a cell is partly crystallised if its cations' strongest Bragg peak is over half a perfect crystal's. Glassy ones have 0.15 to 0.4 of it, and some lie between.", "The hybrid's gaps of these glasses can miss those of real films by about 2 eV either way. Silica's is 9.9 eV against a measured 8.9 (Afanas'ev and Stesmans, 2000)."], "against_photoemission": "This very pair wasn't compared. In the check's Si₀.₅₇Hf₀.₄₃O₁.₂₆N₀.₄₉ on Si, the insulator's conduction edge over the channel's valence edge is 0.38 eV above one group's measured value, and the barrier for holes is 0.60 eV above one group's measured value. Nitrogen moves the valence edge, and this design may miss by another amount.", "this_stack": {"electron_barrier_ev": 2.289, "hole_barrier_ev": 2.45, "r2scan_gap_at_one_k_point_ev": 0.115}, "mean_of_all_stacks": {"electron_barrier_ev": 1.445, "hole_barrier_ev": 3.295, "percent_with_a_gap": 50.0}, "partly_crystallised": false, "strongest_bragg_peak_of_the_cations": 0.145, "mean_atom_of_the_channel_faces": {"bonds_to_insulator_anions": 1.75, "bonds_to_insulator_cations": 0.062, "bonds_along_the_face": 0.25, "share_with_under_four_bonds": 0.062}, "largest_force_left_ev_angstrom": 0.114, "quench_ps": 13.8, "structure_from_learned_potential": {"lattice_angstrom": [[10.88, 0.0, 0.0], [0.0, 10.88, 0.0], [0.0, 0.0, 32.642]], "sites_fractional": [["Si", 0.99, 0.9994, 0.4158], ["Si", 0.2021, 0.2041, 0.4243], ["Si", 0.955, 0.4473, 0.4119], ["Si", 0.2851, 0.7749, 0.4189], ["Si", 0.4732, 0.991, 0.4151], ["Si", 0.7932, 0.2922, 0.4047], ["Si", 0.5164, 0.5361, 0.4203], ["Si", 0.7838, 0.7998, 0.4307], ["Si", 0.1235, 0.3637, 0.3775], ["Si", 0.3545, 0.1235, 0.3757], ["Si", 0.1243, 0.8691, 0.3777], ["Si", 0.3822, 0.6339, 0.3744], ["Si", 0.6193, 0.3854, 0.3767], ["Si", 0.8752, 0.1232, 0.3703], ["Si", 0.6265, 0.8746, 0.3798], ["Si", 0.8724, 0.6347, 0.383], ["Si", 0.0034, 0.2493, 0.3314], ["Si", 0.2415, 0.9944, 0.3329], ["Si", 0.9986, 0.7452, 0.3357], ["Si", 0.2497, 0.4983, 0.3361], ["Si", 0.492, 0.2501, 0.3362], ["Si", 0.7435, 0.9963, 0.3336], ["Si", 0.5094, 0.7531, 0.3331], ["Si", 0.7494, 0.5114, 0.3357], ["Si", 0.125, 0.125, 0.2916], ["Si", 0.375, 0.375, 0.2916], ["Si", 0.125, 0.625, 0.2916], ["Si", 0.375, 0.875, 0.2916], ["Si", 0.625, 0.125, 0.2916], ["Si", 0.875, 0.375, 0.2916], ["Si", 0.625, 0.625, 0.2916], ["Si", 0.875, 0.875, 0.2916], ["Si", 0.0, 0.0, 0.25], ["Si", 0.25, 0.25, 0.25], ["Si", 0.0, 0.5, 0.25], ["Si", 0.25, 0.75, 0.25], ["Si", 0.5, 0.0, 0.25], ["Si", 0.75, 0.25, 0.25], ["Si", 0.5, 0.5, 0.25], ["Si", 0.75, 0.75, 0.25], ["Si", 0.125, 0.375, 0.2083], ["Si", 0.375, 0.125, 0.2083], ["Si", 0.125, 0.875, 0.2083], ["Si", 0.375, 0.625, 0.2083], ["Si", 0.625, 0.375, 0.2083], ["Si", 0.875, 0.125, 0.2083], ["Si", 0.625, 0.875, 0.2083], ["Si", 0.875, 0.625, 0.2083], ["Si", 0.0, 0.25, 0.1666], ["Si", 0.25, 0.0, 0.1666], ["Si", 0.0, 0.75, 0.1666], ["Si", 0.25, 0.5, 0.1666], ["Si", 0.5, 0.25, 0.1666], ["Si", 0.75, 0.0, 0.1666], ["Si", 0.5, 0.75, 0.1666], ["Si", 0.75, 0.5, 0.1666], ["Si", 0.125, 0.125, 0.125], ["Si", 0.375, 0.375, 0.125], ["Si", 0.125, 0.625, 0.125], ["Si", 0.375, 0.875, 0.125], ["Si", 0.625, 0.125, 0.125], ["Si", 0.875, 0.375, 0.125], ["Si", 0.625, 0.625, 0.125], ["Si", 0.875, 0.875, 0.125], ["Si", 0.0028, 0.0032, 0.0841], ["Si", 0.2536, 0.254, 0.0781], ["Si", 0.005, 0.4945, 0.0852], ["Si", 0.2536, 0.7483, 0.0859], ["Si", 0.5002, 0.0057, 0.083], ["Si", 0.7461, 0.2492, 0.082], ["Si", 0.4969, 0.5034, 0.0798], ["Si", 0.7515, 0.7439, 0.0832], ["Si", 0.1282, 0.3949, 0.0372], ["Si", 0.3895, 0.1289, 0.0352], ["Si", 0.1427, 0.883, 0.0464], ["Si", 0.3697, 0.6402, 0.0387], ["Si", 0.6242, 0.3748, 0.0381], ["Si", 0.879, 0.1263, 0.0417], ["Si", 0.6243, 0.8752, 0.0442], ["Si", 0.8853, 0.6167, 0.0436], ["Si", 0.9847, 0.2738, 0.0007], ["Si", 0.2968, 0.9603, 0.0006], ["Si", 0.0195, 0.752, 0.0086], ["Si", 0.2126, 0.5704, 0.9912], ["Si", 0.5194, 0.2517, 0.9863], ["Si", 0.7929, 0.9554, 0.006], ["Si", 0.4665, 0.7989, 0.999], ["Si", 0.7785, 0.4761, 0.9993], ["Si", 0.7143, 0.3759, 0.6601], ["N", 0.814, 0.3523, 0.6999], ["O", 0.256, 0.2535, 0.4665], ["Si", 0.5587, 0.0888, 0.5252], ["N", 0.9572, 0.7718, 0.9093], ["O", 0.1821, 0.2032, 0.8285], ["N", 0.4332, 0.6311, 0.6002], ["Al", 0.6578, 0.6188, 0.4981], ["Si", 0.6487, 0.6248, 0.6853], ["O", 0.8796, 0.3716, 0.984], ["N", 0.6762, 0.0469, 0.4939], ["Si", 0.0058, 0.4475, 0.5138], ["O", 0.247, 0.5168, 0.671], ["Si", 0.5025, 0.3313, 0.6739], ["O", 0.4369, 0.3257, 0.6284], ["Al", 0.7436, 0.5169, 0.8136], ["N", 0.0463, 0.367, 0.6579], ["Si", 0.1026, 0.7118, 0.9151], ["Al", 0.6668, 0.2721, 0.7924], ["O", 0.1482, 0.8708, 0.505], ["Si", 0.0545, 0.1803, 0.8489], ["Al", 0.5247, 0.0999, 0.8567], ["O", 0.7133, 0.9947, 0.7012], ["Al", 0.6887, 0.1623, 0.6157], ["Si", 0.6343, 0.1701, 0.4644], ["Si", 0.3566, 0.6077, 0.4886], ["O", 0.9604, 0.0535, 0.5209], ["Si", 0.9011, 0.0347, 0.8712], ["O", 0.2876, 0.6086, 0.7548], ["O", 0.524, 0.2484, 0.7723], ["N", 0.1941, 0.6384, 0.5943], ["N", 0.0527, 0.0656, 0.8859], ["N", 0.7916, 0.6043, 0.7094], ["Al", 0.0325, 0.1722, 0.5514], ["O", 0.6854, 0.4349, 0.7668], ["O", 0.398, 0.2909, 0.707], ["Si", 0.2242, 0.9991, 0.6068], ["N", 0.5702, 0.0221, 0.9034], ["Si", 0.3194, 0.7243, 0.5788], ["O", 0.209, 0.7947, 0.8922], ["O", 0.7121, 0.5354, 0.9602], ["Al", 0.8607, 0.8098, 0.7955], ["Si", 0.9768, 0.2295, 0.6524], ["O", 0.6547, 0.1238, 0.8247], ["O", 0.093, 0.5722, 0.8989], ["O", 0.5394, 0.2216, 0.5021], ["O", 0.2666, 0.3876, 0.8764], ["Si", 0.9792, 0.6012, 0.7938], ["Si", 0.3906, 0.2404, 0.7541], ["N", 0.959, 0.4266, 0.4637], ["Si", 0.7832, 0.4683, 0.5724], ["Si", 0.7114, 0.9307, 0.5816], ["Al", 0.6125, 0.6279, 0.9327], ["N", 0.7767, 0.0065, 0.6216], ["Si", 0.688, 0.0827, 0.93], ["O", 0.0308, 0.6186, 0.6844], ["N", 0.7188, 0.745, 0.9039], ["O", 0.6377, 0.1852, 0.9644], ["Si", 0.2977, 0.6932, 0.7937], ["N", 0.3709, 0.8935, 0.4433], ["O", 0.5967, 0.7446, 0.7097], ["Si", 0.4797, 0.6346, 0.8577], ["Si", 0.3282, 0.2644, 0.6001], ["N", 0.1103, 0.5387, 0.8127], ["Si", 0.9235, 0.7012, 0.7079], ["O", 0.5897, 0.5617, 0.8301], ["Al", 0.825, 0.9796, 0.4987], ["N", 0.9098, 0.8349, 0.6769], ["Si", 0.38, 0.9791, 0.7875], ["Al", 0.8403, 0.2633, 0.8639], ["Al", 0.1168, 0.4597, 0.864], ["N", 0.386, 0.0262, 0.8379], ["O", 0.0912, 0.1018, 0.4345], ["O", 0.7219, 0.7485, 0.4724], ["N", 0.5025, 0.5947, 0.468], ["O", 0.3144, 0.344, 0.7844], ["N", 0.6326, 0.2314, 0.6669], ["O", 0.8027, 0.8977, 0.5445], ["N", 0.9038, 0.1201, 0.6805], ["N", 0.8065, 0.1355, 0.8995], ["O", 0.2799, 0.5108, 0.9532], ["Al", 0.8305, 0.8191, 0.9434], ["O", 0.1113, 0.4331, 0.733], ["Al", 0.3693, 0.4294, 0.9204], ["O", 0.2329, 0.383, 0.603], ["N", 0.0104, 0.7948, 0.5816], ["O", 0.2283, 0.0016, 0.9577], ["N", 0.7518, 0.9654, 0.9562], ["O", 0.7176, 0.5019, 0.4678], ["N", 0.963, 0.724, 0.7596], ["Al", 0.0418, 0.9223, 0.5446], ["O", 0.3315, 0.1039, 0.7602], ["O", 0.4356, 0.3145, 0.9514], ["O", 0.2945, 0.1283, 0.6194], ["Al", 0.5747, 0.4101, 0.8625], ["N", 0.0957, 0.332, 0.5348], ["O", 0.5002, 0.9377, 0.7611], ["O", 0.0539, 0.2012, 0.9643], ["N", 0.8569, 0.9003, 0.8462], ["N", 0.8854, 0.9177, 0.447], ["O", 0.7527, 0.9076, 0.7724], ["O", 0.4763, 0.2751, 0.8572], ["N", 0.7265, 0.3663, 0.8423], ["Si", 0.0484, 0.6431, 0.574], ["N", 0.3335, 0.7276, 0.5244], ["Al", 0.5714, 0.8531, 0.9079], ["O", 0.8916, 0.4867, 0.7757], ["N", 0.0481, 0.6001, 0.5226], ["Si", 0.1104, 0.4818, 0.6867], ["Al", 0.3273, 0.8871, 0.4992], ["Si", 0.8093, 0.3943, 0.4806], ["Al", 0.028, 0.8333, 0.6358], ["Al", 0.3192, 0.2785, 0.8381], ["N", 0.3222, 0.883, 0.5923], ["O", 0.6694, 0.654, 0.6369], ["Al", 0.7644, 0.1832, 0.7075], ["N", 0.2437, 0.665, 0.454], ["O", 0.4369, 0.9894, 0.5248], ["N", 0.8943, 0.835, 0.9953], ["N", 0.9138, 0.1358, 0.8277], ["O", 0.3555, 0.6072, 0.83], ["Si", 0.7996, 0.4645, 0.7345], ["N", 0.5276, 0.7576, 0.9545], ["Al", 0.3261, 0.8658, 0.8588], ["O", 0.347, 0.247, 0.552], ["N", 0.8532, 0.4061, 0.5306], ["N", 0.5905, 0.4674, 0.6789], ["Si", 0.8331, 0.9766, 0.6697], ["Al", 0.3002, 0.531, 0.6214], ["N", 0.5957, 0.8237, 0.5837], ["N", 0.5548, 0.119, 0.4243], ["N", 0.854, 0.6561, 0.8284], ["N", 0.1162, 0.6867, 0.9714], ["N", 0.7585, 0.264, 0.456], ["Al", 0.2617, 0.3289, 0.5144], ["O", 0.7641, 0.176, 0.7609], ["O", 0.9605, 0.5227, 0.5921], ["Al", 0.2109, 0.4727, 0.7708], ["N", 0.4736, 0.7822, 0.8687], ["Al", 0.6273, 0.8887, 0.7338], ["O", 0.1393, 0.0408, 0.5663], ["Al", 0.1109, 0.0819, 0.9366], ["Al", 0.779, 0.0559, 0.7987], ["Si", 0.5889, 0.6676, 0.5943], ["O", 0.3134, 0.4786, 0.5069], ["Al", 0.0621, 0.3759, 0.5998], ["N", 0.2934, 0.8422, 0.8], ["Al", 0.1506, 0.7078, 0.4981], ["N", 0.6787, 0.5828, 0.5573], ["Si", 0.8471, 0.755, 0.8721], ["N", 0.7435, 0.3615, 0.609], ["N", 0.5959, 0.0687, 0.5762], ["Al", 0.4741, 0.9358, 0.5782], ["N", 0.9855, 0.2204, 0.6014], ["O", 0.1323, 0.9512, 0.6419], ["O", 0.0053, 0.3225, 0.8664], ["N", 0.502, 0.5239, 0.8985]]}, "structure_after_r2scan": {"lattice_angstrom": [[10.88, 0.0, 0.0], [0.0, 10.88, 0.0], [0.0, 0.0, 32.642]], "sites_fractional": [["Si", 0.9892, 0.9953, 0.4143], ["Si", 0.1968, 0.205, 0.423], ["Si", 0.9446, 0.4348, 0.4094], ["Si", 0.2835, 0.7677, 0.4167], ["Si", 0.5122, 0.9533, 0.4328], ["Si", 0.7828, 0.2839, 0.4003], ["Si", 0.5098, 0.5322, 0.4195], ["Si", 0.7884, 0.7825, 0.4268], ["Si", 0.1194, 0.3603, 0.3772], ["Si", 0.374, 0.1435, 0.3831], ["Si", 0.129, 0.871, 0.3774], ["Si", 0.3786, 0.6298, 0.3727], ["Si", 0.6182, 0.3914, 0.3736], ["Si", 0.8753, 0.1181, 0.3689], ["Si", 0.6338, 0.8613, 0.3805], ["Si", 0.8812, 0.6285, 0.3819], ["Si", 0.0014, 0.2474, 0.3307], ["Si", 0.2576, 0.0024, 0.3368], ["Si", 0.003, 0.7474, 0.3351], ["Si", 0.2463, 0.4949, 0.3353], ["Si", 0.4934, 0.2559, 0.3346], ["Si", 0.7411, 0.9929, 0.3335], ["Si", 0.5075, 0.7512, 0.333], ["Si", 0.753, 0.5148, 0.3345], ["Si", 0.125, 0.125, 0.2916], ["Si", 0.375, 0.375, 0.2916], ["Si", 0.125, 0.625, 0.2916], ["Si", 0.375, 0.875, 0.2916], ["Si", 0.625, 0.125, 0.2916], ["Si", 0.875, 0.375, 0.2916], ["Si", 0.625, 0.625, 0.2916], ["Si", 0.875, 0.875, 0.2916], ["Si", 0.0, 0.0, 0.25], ["Si", 0.25, 0.25, 0.25], ["Si", 0.0, 0.5, 0.25], ["Si", 0.25, 0.75, 0.25], ["Si", 0.5, 0.0, 0.25], ["Si", 0.75, 0.25, 0.25], ["Si", 0.5, 0.5, 0.25], ["Si", 0.75, 0.75, 0.25], ["Si", 0.125, 0.375, 0.2083], ["Si", 0.375, 0.125, 0.2083], ["Si", 0.125, 0.875, 0.2083], ["Si", 0.375, 0.625, 0.2083], ["Si", 0.625, 0.375, 0.2083], ["Si", 0.875, 0.125, 0.2083], ["Si", 0.625, 0.875, 0.2083], ["Si", 0.875, 0.625, 0.2083], ["Si", 0.0, 0.25, 0.1666], ["Si", 0.25, 0.0, 0.1666], ["Si", 0.0, 0.75, 0.1666], ["Si", 0.25, 0.5, 0.1666], ["Si", 0.5, 0.25, 0.1666], ["Si", 0.75, 0.0, 0.1666], ["Si", 0.5, 0.75, 0.1666], ["Si", 0.75, 0.5, 0.1666], ["Si", 0.125, 0.125, 0.125], ["Si", 0.375, 0.375, 0.125], ["Si", 0.125, 0.625, 0.125], ["Si", 0.375, 0.875, 0.125], ["Si", 0.625, 0.125, 0.125], ["Si", 0.875, 0.375, 0.125], ["Si", 0.625, 0.625, 0.125], ["Si", 0.875, 0.875, 0.125], ["Si", 0.0009, 0.0027, 0.0837], ["Si", 0.2533, 0.255, 0.0778], ["Si", 0.0042, 0.4954, 0.0844], ["Si", 0.252, 0.7491, 0.0856], ["Si", 0.4981, 0.0065, 0.0826], ["Si", 0.7442, 0.2493, 0.0817], ["Si", 0.4959, 0.5031, 0.0795], ["Si", 0.749, 0.7451, 0.083], ["Si", 0.1263, 0.3927, 0.0363], ["Si", 0.3849, 0.1285, 0.0342], ["Si", 0.1391, 0.8821, 0.0458], ["Si", 0.3689, 0.6402, 0.0386], ["Si", 0.6197, 0.3732, 0.0375], ["Si", 0.8761, 0.1253, 0.0415], ["Si", 0.6207, 0.874, 0.0437], ["Si", 0.8777, 0.6149, 0.0435], ["Si", 0.9799, 0.273, 0.9998], ["Si", 0.2886, 0.9628, 0.9997], ["Si", 0.0131, 0.7496, 0.0083], ["Si", 0.2083, 0.568, 0.9911], ["Si", 0.5129, 0.2504, 0.9856], ["Si", 0.7892, 0.9546, 0.0044], ["Si", 0.4586, 0.8009, 0.9979], ["Si", 0.7722, 0.4749, 0.9989], ["Si", 0.6922, 0.3736, 0.6574], ["N", 0.7929, 0.3503, 0.6969], ["O", 0.2454, 0.2527, 0.4663], ["Si", 0.525, 0.0792, 0.5187], ["N", 0.9474, 0.7669, 0.9085], ["O", 0.1724, 0.1998, 0.8282], ["N", 0.4083, 0.6268, 0.5972], ["Al", 0.6474, 0.6121, 0.4959], ["Si", 0.6261, 0.6225, 0.6827], ["O", 0.8745, 0.3717, 0.984], ["N", 0.6171, 0.0157, 0.4763], ["Si", 0.9832, 0.4384, 0.5104], ["O", 0.223, 0.5133, 0.6672], ["Si", 0.4814, 0.3268, 0.6713], ["O", 0.4149, 0.3185, 0.626], ["Al", 0.73, 0.5133, 0.8109], ["N", 0.023, 0.364, 0.6534], ["Si", 0.0939, 0.7091, 0.914], ["Al", 0.6484, 0.269, 0.7899], ["O", 0.1274, 0.8622, 0.4993], ["Si", 0.0425, 0.1781, 0.8473], ["Al", 0.5122, 0.0953, 0.855], ["O", 0.6908, 0.9928, 0.698], ["Al", 0.6696, 0.1651, 0.6112], ["Si", 0.5956, 0.1682, 0.4545], ["Si", 0.3428, 0.6029, 0.4866], ["O", 0.9298, 0.0494, 0.5157], ["Si", 0.8884, 0.0316, 0.8689], ["O", 0.2738, 0.6031, 0.7528], ["O", 0.5049, 0.2454, 0.7701], ["N", 0.1666, 0.6349, 0.5906], ["N", 0.0393, 0.0637, 0.8844], ["N", 0.7691, 0.6015, 0.7062], ["Al", 0.0078, 0.1661, 0.5471], ["O", 0.667, 0.4315, 0.7647], ["O", 0.378, 0.2848, 0.7045], ["Si", 0.1963, 0.9948, 0.6018], ["N", 0.5592, 0.0197, 0.9021], ["Si", 0.2945, 0.7196, 0.5759], ["O", 0.1996, 0.7925, 0.8912], ["O", 0.705, 0.5345, 0.9598], ["Al", 0.8458, 0.8075, 0.7932], ["Si", 0.9529, 0.2268, 0.6481], ["O", 0.641, 0.1215, 0.8223], ["O", 0.0843, 0.5698, 0.8976], ["O", 0.5224, 0.2141, 0.4966], ["O", 0.2544, 0.3888, 0.8751], ["Si", 0.9623, 0.5987, 0.7905], ["Si", 0.3715, 0.2359, 0.7519], ["N", 0.9371, 0.408, 0.4611], ["Si", 0.7681, 0.4668, 0.5701], ["Si", 0.6821, 0.9306, 0.5772], ["Al", 0.6061, 0.6257, 0.9313], ["N", 0.7497, 0.0043, 0.6171], ["Si", 0.6779, 0.0801, 0.9285], ["O", 0.0059, 0.6138, 0.6803], ["N", 0.7097, 0.7433, 0.9026], ["O", 0.6296, 0.1832, 0.9631], ["Si", 0.2873, 0.6882, 0.7914], ["N", 0.3739, 0.88, 0.4443], ["O", 0.5758, 0.7434, 0.707], ["Si", 0.4683, 0.632, 0.8562], ["Si", 0.3075, 0.2596, 0.5974], ["N", 0.0929, 0.5345, 0.8098], ["Si", 0.9011, 0.6985, 0.7041], ["O", 0.5779, 0.5603, 0.8284], ["Al", 0.7947, 0.9714, 0.4904], ["N", 0.8838, 0.8314, 0.6721], ["Si", 0.3657, 0.9756, 0.7859], ["Al", 0.8264, 0.2598, 0.8611], ["Al", 0.1031, 0.4586, 0.8619], ["N", 0.3747, 0.0204, 0.8361], ["O", 0.0898, 0.0982, 0.4335], ["O", 0.7198, 0.7372, 0.4688], ["N", 0.4903, 0.5929, 0.4671], ["O", 0.2949, 0.3412, 0.7814], ["N", 0.6115, 0.2287, 0.6634], ["O", 0.7613, 0.9037, 0.5369], ["N", 0.8788, 0.1178, 0.6757], ["N", 0.7928, 0.1325, 0.8968], ["O", 0.2759, 0.5121, 0.9526], ["Al", 0.8212, 0.8158, 0.9424], ["O", 0.0901, 0.4323, 0.7293], ["Al", 0.3602, 0.4274, 0.9192], ["O", 0.2121, 0.378, 0.5992], ["N", 0.9801, 0.7918, 0.5746], ["O", 0.2186, 0.0015, 0.9569], ["N", 0.7458, 0.9645, 0.9549], ["O", 0.6972, 0.4904, 0.4646], ["N", 0.943, 0.7206, 0.756], ["Al", 0.0187, 0.9176, 0.5373], ["O", 0.3136, 0.099, 0.7583], ["O", 0.428, 0.3136, 0.9508], ["O", 0.2689, 0.1227, 0.6149], ["Al", 0.5626, 0.4085, 0.8605], ["N", 0.0753, 0.3272, 0.5326], ["O", 0.4854, 0.9364, 0.759], ["O", 0.0454, 0.2006, 0.9625], ["N", 0.8475, 0.8953, 0.8442], ["N", 0.8769, 0.9118, 0.4434], ["O", 0.7385, 0.9062, 0.77], ["O", 0.4627, 0.2749, 0.8549], ["N", 0.7127, 0.3635, 0.8397], ["Si", 0.022, 0.64, 0.5688], ["N", 0.3106, 0.7217, 0.522], ["Al", 0.5621, 0.8513, 0.9059], ["O", 0.8725, 0.4854, 0.7725], ["N", 0.026, 0.592, 0.5178], ["Si", 0.0859, 0.4789, 0.6827], ["Al", 0.3018, 0.878, 0.4968], ["Si", 0.7862, 0.3804, 0.4774], ["Al", 0.9957, 0.8314, 0.6293], ["Al", 0.3059, 0.2826, 0.8361], ["N", 0.2958, 0.8786, 0.589], ["O", 0.6441, 0.6513, 0.634], ["Al", 0.744, 0.1813, 0.7044], ["N", 0.2331, 0.658, 0.451], ["O", 0.4029, 0.9877, 0.5224], ["N", 0.8897, 0.8343, 0.9943], ["N", 0.9019, 0.133, 0.8254], ["O", 0.3442, 0.6043, 0.8283], ["Si", 0.7786, 0.4625, 0.7315], ["N", 0.5226, 0.7576, 0.9538], ["Al", 0.3158, 0.8624, 0.8568], ["O", 0.3327, 0.2438, 0.5494], ["N", 0.8301, 0.3984, 0.5274], ["N", 0.5676, 0.4639, 0.6764], ["Si", 0.8074, 0.9745, 0.6655], ["Al", 0.2753, 0.5278, 0.6178], ["N", 0.5684, 0.8216, 0.5807], ["N", 0.4964, 0.1086, 0.4179], ["N", 0.8417, 0.6528, 0.8265], ["N", 0.1087, 0.6831, 0.9713], ["N", 0.7302, 0.2493, 0.4514], ["Al", 0.2431, 0.3277, 0.5135], ["O", 0.7467, 0.1749, 0.7579], ["O", 0.93, 0.52, 0.5871], ["Al", 0.191, 0.4692, 0.7672], ["N", 0.4629, 0.7793, 0.8676], ["Al", 0.6109, 0.8863, 0.7316], ["O", 0.1155, 0.0353, 0.56], ["Al", 0.101, 0.0803, 0.9347], ["Al", 0.7654, 0.0557, 0.7955], ["Si", 0.5653, 0.6642, 0.5912], ["O", 0.2986, 0.4757, 0.506], ["Al", 0.0418, 0.3682, 0.5954], ["N", 0.282, 0.837, 0.7982], ["Al", 0.1336, 0.6968, 0.4939], ["N", 0.6611, 0.5813, 0.5547], ["Si", 0.8381, 0.7523, 0.8705], ["N", 0.7238, 0.3581, 0.6061], ["N", 0.5754, 0.0662, 0.5685], ["Al", 0.4469, 0.9335, 0.5757], ["N", 0.9648, 0.2133, 0.5974], ["O", 0.1007, 0.9484, 0.6358], ["O", 0.9923, 0.321, 0.8639], ["N", 0.4928, 0.5226, 0.8973]]}, "definitions": "The barrier for holes is the channel's valence edge less the insulator's, and that for electrons is the insulator's conduction edge less the channel's. By our own rule, the glass's valence edge passes over one filled level for every 20 anions, which in oxides usually puts it 0.2 to 0.7 eV under the highest, and with nitrogen can put it further. Its conduction edge passes over up to as many empty levels that are spread over fewer than ten atoms.", "run_times": ["r²SCAN and HSE06 on the channel's crystal in our DFT code (8 atoms): 26 s on 16 vCPUs (Intel Xeon).", "melt, quench and vibrations of the glass with PET-MAD, 6 runs (125 atoms): 3,149 to 3,242 s each on 4 vCPUs (AMD EPYC).", "r²SCAN relaxation of the glass in our DFT code, 6 runs (125 atoms): 119 to 479 s each on 16 vCPUs (AMD EPYC).", "levels of the glass in our DFT code, once with HSE06 and twice with dielectric-dependent PBE0, 6 runs (125 atoms): 176 to 347 s each on 16 vCPUs (AMD EPYC, Intel Xeon).", "melt and quench of the insulator on the channel with PET-MAD, 10 runs (245 atoms): 767 to 2,510 s each on 16 vCPUs (AMD EPYC, Intel Xeon).", "r²SCAN relaxation of the stack in our DFT code, 10 runs (245 atoms): 85 to 285 s each on 16 vCPUs (AMD EPYC, Intel Xeon)."]}